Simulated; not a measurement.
{"formula": "NaF", "space_group": "Fm-3m", "property": "the band gap in the modified Becke–Johnson potential, a semilocal stand-in for a hybrid", "method": {"name": "the mBJ potential, starting from the crystal as relaxed in r²SCAN", "program": "VASP 6.6.1", "run_in": "mBJ", "in_general": "Tran and Blaha's potential (2009) is made for gaps. It is self-consistent on the ground state's structure and magnetic order, without spin–orbit coupling. In our tests against measured gaps, it erred by 0.2 eV without bias for 29 common s–p semiconductors, where r²SCAN was 0.55 too low. mBJ averaged 0.7 too low for wide-gap insulators, 0.4 for empty d shells and 1.3 for copper(I). Open d shells can be far off. VASP gives the potential and its levels, and our own scripts find the band edges.", "caveats": ["The authors of mBJ fitted its two parameters to the measured band gaps of 23 solids, and this crystal may have been among them."]}, "values": {"band_gap_in_mBJ_in_eV": 11.25, "excess_of_the_least_direct_gap_over_the_band_gap_in_mBJ_in_eV": 0}, "structure": {"cell": {"a": 4.594}, "sites": [["Na", "4a", 0, 0, 0], ["F", "4b", 0.5, 0.5, 0.5]], "relaxed_in": "r²SCAN", "starting_structure": "a measured one from the Crystallography Open Database"}, "notes_on_the_results": {"notes": ["Band gap in mBJ, by VASP, on the structure that r²SCAN gave: 11.25 eV, direct, at Γ.", "The potential's strength c, which follows from the cell's mean of |∇ρ|/ρ, is 1.60. Becke and Johnson's own potential has c = 1.", "Band gap in r²SCAN itself, by our DFT code in the ground state: 7.28 eV, direct, at Γ."]}, "run_times": {"this_calculation": ["VASP, mBJ ground state and band-edge search (2 atoms, 7×7×7 k-mesh): 35 s on 16 vCPUs (AMD EPYC)."]}}